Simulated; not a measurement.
{"formula": "K4U3MoO12", "space_group": "I4/mmm", "property": "band gap", "method": {"name": "HSE06, without phonons or spin–orbit coupling", "program": "dft", "known_error": "We have no test on such magnets, and in our tests on four magnetic dioxides of actinides HSE06 missed the measured gap by 0.3 eV on average."}, "notes": ["Whether the gap is direct is left open, since the calculated cell is nearly 4 copies of a smaller one, whose bands it folds together.", "Spin–orbit coupling, which is left out, splits a partly filled f shell, and may change this gap markedly.", "An atomic sphere holds only a third to three quarters of a 4d or 5d ion's spin.", "The remaining notes are on the crystal's structure and ground state.", "The ground state's moments on uranium are the spins alone, without the orbital moments that spin–orbit coupling brings. The real moments on uranium, and their order, may be quite different, or they may vanish.", "The gap in r²SCAN+U may be too narrow, but a U on Mo or W can also open a gap in a crystal that is really a metal.", "r²SCAN+U can choose the wrong magnetic order, or give one to a crystal that really has none.", "With a U, an order of the d orbitals can distort a crystal far more than it really does."], "caution": "Some of these results are doubtful; see the notes after them.", "values": {"band_gap_eV": 1.72, "gap_type": null, "least_direct_gap_eV": null, "band_gap_with_spin_orbit_eV": null, "sizes_of_the_largest_moments_within_atomic_spheres_μB": {"Mo": 1.74, "U": 0.88}}, "structure": {"cell": {"a": 8.465, "c": 8.477}, "sites": [["K", "8f", 0.25, 0.25, 0.25], ["U", "2a", 0, 0, 0], ["U", "4c", 0, 0.5, 0], ["Mo", "2b", 0, 0, 0.5], ["O", "4d", 0, 0.5, 0.25], ["O", "4e", 0, 0, 0.2445], ["O", "8i", 0.2568, 0, 0], ["O", "8j", 0.2421, 0.5, 0]], "relaxed_in": "r²SCAN+U (U = 1 eV on uranium and 2.7 eV on Mo)", "starting_structure": "a calculated one from the Alexandria database"}, "ground_state": {"method": "r²SCAN+U", "program": "dft", "energy_above_hull_meV_per_atom": 76, "band_gap_eV": 1.27, "band_gap_with_spin_orbit_eV": 0.96, "magnetic_order": "ferromagnetic", "kind_of_order_is_decided_in_this_method": false}, "notes_on_the_results": {"notes": ["HSE06 can hold up moments and open a false gap in a compound of a 4d or 5d metal that is really a metal, as many ruthenates and molybdates are.", "HSE06 with spin–orbit coupling isn't set up here for magnets. The change that the coupling makes in r²SCAN+U would leave a gap of 1.40 eV, but what it does to this partly filled shell there needn't hold in HSE06.", "The remaining notes are on the crystal's structure and ground state.", "The crystal's relaxation began in space group Im-3m with 20 atoms in the primitive cell, and didn't keep that symmetry.", "The magnetic order is undecided, since the lowest states are too close to rank with confidence."]}, "run_times": {"this_property": ["HSE06 single point with band energies, 2 runs (20 atoms, 3×3×3 k-mesh, bands at 4 k-points, spin-polarised): 2.8 to 6.8 min each on 16 vCPUs.", "PBEsol+U single point, 2 runs (20 atoms, 2×2×2 k-mesh, spin-polarised): 15 to 18 s each on 4 vCPUs (AMD EPYC).", "PBEsol+U search for the lowest filling of the orbitals (20 atoms, 2×2×2 k-mesh, spin-polarised, light settings): 6.7 min on 4 vCPUs (AMD EPYC).", "Together these used 3.0 vCPU-hours."]}}